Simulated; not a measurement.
{"formula": "Ca2Nb2O7", "space_group": "C2/m", "property": "Seebeck coefficient against doping and temperature", "of": {"carriers": "electrons"}, "method": {"name": "Boltzmann equation at a constant relaxation time, on HSE06's bands with spin–orbit coupling, as our own script fitted them to its levels and r²SCAN's", "program": "The DFT code and BoltzTraP2 26.3.1", "known_error": "In our only tests with gaps over 1 eV in r²SCAN, on three oxides and TiCoSb, whose gaps reach 2.2 eV, it fell short of all 14 measured coefficients, typically by a third."}, "notes": ["BoltzTraP2 interpolated the bands from 287 k-points that symmetry leaves distinct, and misses further points near the edges by about 2 meV.", "Each mass is that of one parabolic band with as many electrons and the same conductivity or Seebeck coefficient.", "While one sign of carrier conducts, the coefficient depends on how the relaxation time changes with energy, and not on its length. The second set of values has scattering in proportion to the density of states, which in doped crystals missed measurements by more, nearly always falling short, and sometimes had the wrong sign.", "Doping only moves the Fermi level in the static crystal's bands, which is crude at 10²¹ per cm³. Phonon drag and polarons are left out, and whether the crystal can be so doped or so heated isn't calculated.", "The remaining notes are on the crystal's structure and ground state.", "In a wide-gap oxide of Ti, V, Nb, Ta, Mo or W, the gap in r²SCAN is typically 0 to 15% below the measured edge of absorption, by our tests."], "caution": "Some of these results are doubtful; see the notes after them.", "values": {"net_doping_per_cm3": [1e+18, 1e+19, 1e+20, 1e+21], "seebeck_coefficient_microvolt_per_K": {"300 K": [-737, -538, -340, -142], "600 K": [-781, -583, -384, -183], "900 K": [-809, -611, -412, -212]}, "seebeck_coefficient_with_scattering_by_density_of_states_microvolt_per_K": {"300 K": [-705, -507, -310, -123], "600 K": [-766, -568, -369, -171], "900 K": [-801, -603, -404, -206]}, "seebeck_coefficient_by_axis_microvolt_per_K": {"best conducting": {"300 K": [-739, -541, -342, -143], "600 K": [-778, -579, -381, -178], "900 K": [-802, -604, -405, -204]}, "second": {"300 K": [-707, -509, -311, -118], "600 K": [-802, -604, -406, -218], "900 K": [-857, -659, -461, -267]}, "third": {"300 K": [-741, -543, -346, -161], "600 K": [-820, -622, -424, -229], "900 K": [-848, -650, -451, -253]}}, "conductivity_over_relaxation_time_1e18_per_ohm_m_s": {"300 K": [0.0075, 0.075, 0.74, 6.6], "600 K": [0.0048, 0.048, 0.47, 4.2], "900 K": [0.0033, 0.033, 0.33, 3.0]}, "conductivity_over_relaxation_time_by_axis_1e18_per_ohm_m_s": {"best conducting": {"300 K": [0.02, 0.2, 2.0, 18], "600 K": [0.013, 0.13, 1.3, 11], "900 K": [0.0087, 0.087, 0.86, 7.8]}, "second": {"300 K": [0.0016, 0.016, 0.15, 1.2], "600 K": [0.00094, 0.0093, 0.092, 0.82], "900 K": [0.00078, 0.0078, 0.077, 0.74]}, "third": {"300 K": [0.0008, 0.008, 0.078, 0.69], "600 K": [0.00061, 0.0061, 0.061, 0.58], "900 K": [0.00052, 0.0052, 0.052, 0.5]}}, "fermi_level_above_the_conduction_band_bottom_eV": {"300 K": [-0.17, -0.11, -0.05, 0.02], "600 K": [-0.39, -0.27, -0.15, -0.02], "900 K": [-0.62, -0.45, -0.27, -0.08]}, "conductivity_mass_in_electron_masses": {"300 K": [3.8, 3.8, 3.8, 4.3], "600 K": [5.9, 5.9, 6.0, 6.7], "900 K": [8.5, 8.5, 8.5, 9.3]}, "seebeck_mass_in_electron_masses": {"300 K": [6.6, 6.6, 6.5, 5.7], "600 K": [4.6, 4.6, 4.6, 4.1], "900 K": [3.8, 3.8, 3.8, 3.6]}, "highest_power_factor_over_relaxation_time_1e10_W_per_m_K2_s": {"300 K": 14, "600 K": 14, "900 K": 14}, "doping_at_that_power_factor_per_cm3": {"300 K": 6e+20, "600 K": 9e+20, "900 K": 1e+21}, "seebeck_coefficient_at_that_power_factor_microvolt_per_K": {"300 K": -185, "600 K": -197, "900 K": -212}, "gap_of_these_bands_eV": 5.71}, "structure": {"cell": {"a": 6.793, "b": 9.64, "c": 5.471, "beta": 101.02}, "sites": [["Ca", "4g", 0, 0.312, 0], ["Nb", "4i", 0.2532, 0, 0.3938], ["O", "2c", 0, 0, 0.5], ["O", "4i", 0.4321, 0, 0.7093], ["O", "8j", 0.2298, 0.1592, 0.2078]], "relaxed_in": "r²SCAN", "starting_structure": "a calculated one from the Alexandria database"}, "ground_state": {"method": "r²SCAN", "program": "dft", "energy_above_hull_meV_per_atom": 30, "magnetic_order": "none"}, "notes_on_the_results": {"notes": ["The bands are r²SCAN's, corrected by a fit to HSE06's own levels at 47 k-points. Near the edges the fit misses a point that is left out of it by about 6 meV, on average.", "The bands have a gap of 5.71 eV, against a gap of 4.59 eV in r²SCAN with spin–orbit coupling.", "Within 0.3 eV of their bottom, the conduction bands have minima at the zone-boundary point k = (0.5, 0.5, −0.5) (one valley) and at a point near k = (0.43, 0.01, −0.17) (2 valleys, 0.18 eV higher). Here k is in the reciprocal axes of the conventional cell. Valleys with a barrier of under 15 meV between them count as one.", "The values without an axis are for grains of all orientations side by side. In so low a symmetry the axes are the conductivity's principal ones, which are found anew at each doping and temperature. It can conduct under 5% as well along the third as it does at best, so the coefficient there is of little use.", "The highest power factor is sought among the dopings of 10¹⁷ to 10²¹ per cm³ that give the coefficient the carriers' own sign, and leave the Fermi level within 0.5 eV of the gap. At 900 K it is still rising at one of those limits.", "The remaining notes are on the crystal's structure and ground state.", "The crystal lies 30 meV per atom above another structure of this formula, in space group Pna2_1."]}, "run_times": {"this_property": ["r²SCAN+SOC single point with band energies, 5 runs (11 atoms, 60 k-points): from 9 s (bands at 10 k-points) to 29 s (bands at 122 k-points) on 16 vCPUs (AMD EPYC), summing to 96 s.", "Gaussian-process model of a hybrid's correction to the bands, 3 runs: 3 s each on 4 vCPUs (AMD EPYC), summing to 9 s.", "HSE06+SOC single point with band energies, 2 runs (11 atoms, 3×3×3 k-mesh, light settings): 53 s (bands at 16 k-points) and 57 s (bands at 21 k-points) on 16 vCPUs (AMD EPYC).", "BoltzTraP2, band interpolation and Boltzmann transport (11 atoms, 12 bands, 287 irreducible k-points): 7 s on 4 vCPUs (AMD EPYC).", "BoltzTraP2, band interpolation and search for valleys (11 atoms, 12 bands, 287 irreducible k-points): 3 s on 4 vCPUs (AMD EPYC).", "Together these used 56 vCPU-minutes."]}}